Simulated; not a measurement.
{"formula": "SrMn2(PO4)2", "space_group": "P-1", "property": "infrared spectrum", "method": {"name": "r²SCAN+U (U = 1.7 eV on Mn), from the harmonic vibrations at Γ and the Born charges, with those charges from Berry phases, and with the electronic permittivity in HSE06", "program": "dft", "known_error": "In our tests of r²SCAN on 200 measured infrared and Raman lines of 41 crystals, half of the frequencies were within 1.6% and nine in ten within 7%, soft ones worst, but no intensity was compared with a measurement; none of those tests was on a magnet."}, "notes": ["In our tests HSE06's electronic permittivity was 5% below the measured one in MnO, and 7 to 25% below PBEsol+U's in four oxides.", "By symmetry, the optical modes are 78Ag, seen in Raman spectra alone; and 75Au, seen in infrared spectra alone.", "Only a few kinds of bond are examined in naming a mode's motion, so it may also stretch others.", "The lines are at their harmonic, transverse frequencies. Stability away from Γ wasn't calculated. Intensities are areas, averaged over directions and for a mole of the formula as it's written. A relative one has the largest as 100, and is null where symmetry forbids the line. Only the main shares of the kinetic energy are given.", "The remaining notes are on the crystal's structure and ground state.", "In our tests on oxides of divalent Mn or Ni, the gap in r²SCAN with a U was mostly too narrow, by up to 1.8 eV.", "r²SCAN+U can choose the wrong magnetic order, or give one to a crystal that really has none."], "caution": "Some of these results are doubtful; see the notes after them.", "values": {"infrared_active_lines": 75, "strongest_line_cm-1": 979, "its_intensity_km_per_mol": 967, "total_intensity_km_per_mol": 8250, "highest_polar_longitudinal_frequency_cm-1": 1177, "lines": [{"frequency_cm-1": 45, "symmetry": "Ag", "relative_intensity": null, "raman_active": true, "kinetic_energy": "Sr 61%, O 30%"}, {"frequency_cm-1": 57, "symmetry": "Ag", "relative_intensity": null, "raman_active": true, "kinetic_energy": "O 53%, Mn 33%"}, {"frequency_cm-1": 67, "symmetry": "Ag", "relative_intensity": null, "raman_active": true, "kinetic_energy": "Sr 60%, O 24%"}, {"frequency_cm-1": 68, "symmetry": "Au", "relative_intensity": 3, "raman_active": false, "kinetic_energy": "Sr 44%, O 31%, Mn 16%"}, {"frequency_cm-1": 72, "symmetry": "Au", "relative_intensity": 2, "raman_active": false, "kinetic_energy": "Sr 65%, O 21%"}, {"frequency_cm-1": 82, "symmetry": "Ag", "relative_intensity": null, "raman_active": true, "kinetic_energy": "O 53%, Mn 31%"}, {"frequency_cm-1": 84, "symmetry": "Au", "relative_intensity": 0, "raman_active": false, "kinetic_energy": "Mn 42%, O 35%"}, {"frequency_cm-1": 87, "symmetry": "Ag", "relative_intensity": null, "raman_active": true, "kinetic_energy": "O 34%, Sr 30%, Mn 28%"}, {"frequency_cm-1": 90, "symmetry": "Ag", "relative_intensity": null, "raman_active": true, "kinetic_energy": "O 46%, Mn 25%, Sr 20%"}, {"frequency_cm-1": 94, "symmetry": "Au", "relative_intensity": 1, "raman_active": false, "kinetic_energy": "Mn 50%, O 33%"}, {"frequency_cm-1": 98, "symmetry": "Au", "relative_intensity": 0, "raman_active": false, "kinetic_energy": "O 40%, Mn 35%"}, {"frequency_cm-1": 100, "symmetry": "Ag", "relative_intensity": null, "raman_active": true, "kinetic_energy": "Sr 51%, O 26%"}, {"frequency_cm-1": 103, "symmetry": "Au", "relative_intensity": 2, "raman_active": false, "kinetic_energy": "O 39%, Mn 29%, Sr 24%"}, {"frequency_cm-1": 105, "symmetry": "Ag", "relative_intensity": null, "raman_active": true, "kinetic_energy": "Mn 35%, O 33%, Sr 25%"}, {"frequency_cm-1": 107, "symmetry": "Au", "relative_intensity": 3, "raman_active": false, "kinetic_energy": "Sr 37%, O 34%, Mn 21%"}, {"frequency_cm-1": 109, "symmetry": "Ag", "relative_intensity": null, "raman_active": true, "kinetic_energy": "O 43%, Mn 26%, Sr 18%"}, {"frequency_cm-1": 110, "symmetry": "Ag", "relative_intensity": null, "raman_active": true, "kinetic_energy": "O 35%, Mn 33%, Sr 21%"}, {"frequency_cm-1": 117, "symmetry": "Au", "relative_intensity": 0, "raman_active": false, "kinetic_energy": "Mn 34%, O 31%, Sr 27%"}, {"frequency_cm-1": 118, "symmetry": "Ag", "relative_intensity": null, "raman_active": true, "kinetic_energy": "Mn 53%, O 30%"}, {"frequency_cm-1": 122, "symmetry": "Ag", "relative_intensity": null, "raman_active": true, "kinetic_energy": "Mn 49%, O 28%, Sr 16%"}, {"frequency_cm-1": 125, "symmetry": "Au", "relative_intensity": 2, "raman_active": false, "kinetic_energy": "O 42%, Sr 33%, Mn 18%"}, {"frequency_cm-1": 126, "symmetry": "Ag", "relative_intensity": null, "raman_active": true, "kinetic_energy": "O 46%, Sr 23%, Mn 19%"}, {"frequency_cm-1": 129, "symmetry": "Au", "relative_intensity": 4, "raman_active": false, "kinetic_energy": "O 33%, Sr 33%, Mn 27%"}, {"frequency_cm-1": 130, "symmetry": "Ag", "relative_intensity": null, "raman_active": true, "kinetic_energy": "Sr 40%, O 33%, Mn 19%"}, {"frequency_cm-1": 133, "symmetry": "Au", "relative_intensity": 5, "raman_active": false, "kinetic_energy": "O 46%, Sr 23%, Mn 22%"}, {"frequency_cm-1": 137, "symmetry": "Ag", "relative_intensity": null, "raman_active": true, "kinetic_energy": "O 52%, Mn 25%, Sr 16%"}, {"frequency_cm-1": 138, "symmetry": "Au", "relative_intensity": 0, "raman_active": false, "kinetic_energy": "O 51%, Mn 41%"}, {"frequency_cm-1": 139, "symmetry": "Ag", "relative_intensity": null, "raman_active": true, "kinetic_energy": "O 46%, Mn 27%"}, {"frequency_cm-1": 145, "symmetry": "Au", "relative_intensity": 0, "raman_active": false, "kinetic_energy": "Mn 35%, O 28%, Sr 27%"}, {"frequency_cm-1": 151, "symmetry": "Ag", "relative_intensity": null, "raman_active": true, "kinetic_energy": "O 46%, Mn 22%, Sr 20%"}, {"frequency_cm-1": 152, "symmetry": "Au", "relative_intensity": 4, "raman_active": false, "kinetic_energy": "O 48%, Sr 25%, Mn 17%"}, {"frequency_cm-1": 157, "symmetry": "Ag", "relative_intensity": null, "raman_active": true, "kinetic_energy": "O 44%, Mn 36%"}, {"frequency_cm-1": 158, "symmetry": "Au", "relative_intensity": 15, "raman_active": false, "kinetic_energy": "O 40%, Mn 39%"}, {"frequency_cm-1": 159, "symmetry": "Au", "relative_intensity": 2, "raman_active": false, "kinetic_energy": "O 65%, Mn 16%"}, {"frequency_cm-1": 159, "symmetry": "Ag", "relative_intensity": null, "raman_active": true, "kinetic_energy": "O 57%, Mn 21%"}, {"frequency_cm-1": 161, "symmetry": "Ag", "relative_intensity": null, "raman_active": true, "kinetic_energy": "O 57%, Mn 26%"}, {"frequency_cm-1": 163, "symmetry": "Au", "relative_intensity": 1, "raman_active": false, "kinetic_energy": "O 54%, Mn 23%"}, {"frequency_cm-1": 165, "symmetry": "Au", "relative_intensity": 2, "raman_active": false, "kinetic_energy": "O 56%, Mn 33%"}, {"frequency_cm-1": 168, "symmetry": "Ag", "relative_intensity": null, "raman_active": true, "kinetic_energy": "O 44%, Mn 28%, Sr 21%"}, {"frequency_cm-1": 175, "symmetry": "Au", "relative_intensity": 0, "raman_active": false, "kinetic_energy": "O 46%, Mn 35%"}, {"frequency_cm-1": 177, "symmetry": "Ag", "relative_intensity": null, "raman_active": true, "kinetic_energy": "O 46%, Mn 37%"}, {"frequency_cm-1": 180, "symmetry": "Au", "relative_intensity": 2, "raman_active": false, "kinetic_energy": "O 66%, Mn 21%"}, {"frequency_cm-1": 180, "symmetry": "Ag", "relative_intensity": null, "raman_active": true, "kinetic_energy": "O 61%, Mn 23%"}, {"frequency_cm-1": 183, "symmetry": "Au", "relative_intensity": 8, "raman_active": false, "kinetic_energy": "O 38%, Mn 28%, Sr 27%"}, {"frequency_cm-1": 184, "symmetry": "Ag", "relative_intensity": null, "raman_active": true, "kinetic_energy": "O 50%, Mn 32%"}, {"frequency_cm-1": 190, "symmetry": "Ag", "relative_intensity": null, "raman_active": true, "kinetic_energy": "O 41%, Mn 29%, Sr 20%"}, {"frequency_cm-1": 190, "symmetry": "Au", "relative_intensity": 5, "raman_active": false, "kinetic_energy": "O 64%, Mn 25%"}, {"frequency_cm-1": 193, "symmetry": "Ag", "relative_intensity": null, "raman_active": true, "kinetic_energy": "O 59%, Mn 24%"}, {"frequency_cm-1": 199, "symmetry": "Au", "relative_intensity": 2, "raman_active": false, "kinetic_energy": "O 61%"}, {"frequency_cm-1": 202, "symmetry": "Ag", "relative_intensity": null, "raman_active": true, "kinetic_energy": "O 50%, Mn 32%"}, {"frequency_cm-1": 206, "symmetry": "Au", "relative_intensity": 3, "raman_active": false, "kinetic_energy": "O 75%"}, {"frequency_cm-1": 208, "symmetry": "Ag", "relative_intensity": null, "raman_active": true, "kinetic_energy": "Mn 55%, O 35%"}, {"frequency_cm-1": 210, "symmetry": "Au", "relative_intensity": 6, "raman_active": false, "kinetic_energy": "O 56%, Mn 29%"}, {"frequency_cm-1": 212, "symmetry": "Ag", "relative_intensity": null, "raman_active": true, "kinetic_energy": "Mn 48%, O 39%"}, {"frequency_cm-1": 217, "symmetry": "Au", "relative_intensity": 3, "raman_active": false, "kinetic_energy": "O 58%, Mn 16%, Sr 16%"}, {"frequency_cm-1": 221, "symmetry": "Au", "relative_intensity": 11, "raman_active": false, "kinetic_energy": "O 67%, Mn 23%"}, {"frequency_cm-1": 223, "symmetry": "Ag", "relative_intensity": null, "raman_active": true, "kinetic_energy": "O 61%, Mn 25%"}, {"frequency_cm-1": 230, "symmetry": "Au", "relative_intensity": 3, "raman_active": false, "kinetic_energy": "O 72%, Mn 21%", "motion": "turns PO₄ groups"}, {"frequency_cm-1": 232, "symmetry": "Au", "relative_intensity": 5, "raman_active": false, "kinetic_energy": "O 52%, Mn 34%"}, {"frequency_cm-1": 235, "symmetry": "Ag", "relative_intensity": null, "raman_active": true, "kinetic_energy": "O 51%, Mn 39%"}, {"frequency_cm-1": 241, "symmetry": "Ag", "relative_intensity": null, "raman_active": true, "kinetic_energy": "O 61%, Mn 19%"}, {"frequency_cm-1": 241, "symmetry": "Au", "relative_intensity": 1, "raman_active": false, "kinetic_energy": "O 56%, Mn 38%"}, {"frequency_cm-1": 247, "symmetry": "Au", "relative_intensity": 13, "raman_active": false, "kinetic_energy": "O 49%, Mn 42%"}, {"frequency_cm-1": 249, "symmetry": "Ag", "relative_intensity": null, "raman_active": true, "kinetic_energy": "O 55%, Mn 31%"}, {"frequency_cm-1": 254, "symmetry": "Au", "relative_intensity": 15, "raman_active": false, "kinetic_energy": "O 60%, Mn 26%"}, {"frequency_cm-1": 255, "symmetry": "Ag", "relative_intensity": null, "raman_active": true, "kinetic_energy": "O 56%, Mn 28%"}, {"frequency_cm-1": 261, "symmetry": "Au", "relative_intensity": 3, "raman_active": false, "kinetic_energy": "O 58%, P 21%, Mn 20%", "motion": "shifts PO₄ groups"}, {"frequency_cm-1": 266, "symmetry": "Au", "relative_intensity": 13, "raman_active": false, "kinetic_energy": "O 77%", "motion": "turns PO₄ groups"}, {"frequency_cm-1": 266, "symmetry": "Ag", "relative_intensity": null, "raman_active": true, "kinetic_energy": "O 54%, Mn 36%"}, {"frequency_cm-1": 272, "symmetry": "Ag", "relative_intensity": null, "raman_active": true, "kinetic_energy": "O 72%"}, {"frequency_cm-1": 279, "symmetry": "Au", "relative_intensity": 6, "raman_active": false, "kinetic_energy": "O 46%, Mn 43%", "motion": "stretches Mn–O"}, {"frequency_cm-1": 280, "symmetry": "Ag", "relative_intensity": null, "raman_active": true, "kinetic_energy": "O 54%, Mn 31%", "motion": "stretches Mn–O"}, {"frequency_cm-1": 281, "symmetry": "Au", "relative_intensity": 20, "raman_active": false, "kinetic_energy": "O 48%, Mn 44%", "motion": "stretches Mn–O"}, {"frequency_cm-1": 285, "symmetry": "Ag", "relative_intensity": null, "raman_active": true, "kinetic_energy": "O 67%, Mn 17%"}, {"frequency_cm-1": 285, "symmetry": "Ag", "relative_intensity": null, "raman_active": true, "kinetic_energy": "O 59%, Mn 22%, P 17%"}, {"frequency_cm-1": 295, "symmetry": "Au", "relative_intensity": 1, "raman_active": false, "kinetic_energy": "O 52%, Mn 32%", "motion": "stretches Mn–O"}, {"frequency_cm-1": 297, "symmetry": "Ag", "relative_intensity": null, "raman_active": true, "kinetic_energy": "O 57%, Mn 30%", "motion": "stretches Mn–O"}, {"frequency_cm-1": 302, "symmetry": "Au", "relative_intensity": 16, "raman_active": false, "kinetic_energy": "O 57%, Mn 34%", "motion": "stretches Mn–O"}, {"frequency_cm-1": 312, "symmetry": "Au", "relative_intensity": 9, "raman_active": false, "kinetic_energy": "O 55%, Mn 34%", "motion": "stretches Mn–O"}, {"frequency_cm-1": 314, "symmetry": "Ag", "relative_intensity": null, "raman_active": true, "kinetic_energy": "O 68%, Mn 19%", "motion": "stretches Mn–O"}, {"frequency_cm-1": 327, "symmetry": "Ag", "relative_intensity": null, "raman_active": true, "kinetic_energy": "O 74%", "motion": "stretches Mn–O"}, {"frequency_cm-1": 409, "symmetry": "Ag", "relative_intensity": null, "raman_active": true, "kinetic_energy": "O 98%", "motion": "bends PO₄ groups"}, {"frequency_cm-1": 414, "symmetry": "Au", "relative_intensity": 0, "raman_active": false, "kinetic_energy": "O 98%", "motion": "bends PO₄ groups"}, {"frequency_cm-1": 417, "symmetry": "Au", "relative_intensity": 0, "raman_active": false, "kinetic_energy": "O 97%", "motion": "bends PO₄ groups"}, {"frequency_cm-1": 418, "symmetry": "Ag", "relative_intensity": null, "raman_active": true, "kinetic_energy": "O 97%", "motion": "bends PO₄ groups"}, {"frequency_cm-1": 420, "symmetry": "Ag", "relative_intensity": null, "raman_active": true, "kinetic_energy": "O 96%", "motion": "bends PO₄ groups"}, {"frequency_cm-1": 423, "symmetry": "Au", "relative_intensity": 0, "raman_active": false, "kinetic_energy": "O 96%", "motion": "bends PO₄ groups"}, {"frequency_cm-1": 428, "symmetry": "Ag", "relative_intensity": null, "raman_active": true, "kinetic_energy": "O 96%", "motion": "bends PO₄ groups"}, {"frequency_cm-1": 432, "symmetry": "Au", "relative_intensity": 0, "raman_active": false, "kinetic_energy": "O 96%", "motion": "bends PO₄ groups"}, {"frequency_cm-1": 436, "symmetry": "Ag", "relative_intensity": null, "raman_active": true, "kinetic_energy": "O 97%", "motion": "bends PO₄ groups"}, {"frequency_cm-1": 443, "symmetry": "Au", "relative_intensity": 1, "raman_active": false, "kinetic_energy": "O 97%", "motion": "bends PO₄ groups"}, {"frequency_cm-1": 447, "symmetry": "Ag", "relative_intensity": null, "raman_active": true, "kinetic_energy": "O 94%", "motion": "bends PO₄ groups"}, {"frequency_cm-1": 450, "symmetry": "Au", "relative_intensity": 1, "raman_active": false, "kinetic_energy": "O 95%", "motion": "bends PO₄ groups"}, {"frequency_cm-1": 457, "symmetry": "Ag", "relative_intensity": null, "raman_active": true, "kinetic_energy": "O 94%", "motion": "bends PO₄ groups"}, {"frequency_cm-1": 459, "symmetry": "Ag", "relative_intensity": null, "raman_active": true, "kinetic_energy": "O 96%", "motion": "bends PO₄ groups"}, {"frequency_cm-1": 477, "symmetry": "Au", "relative_intensity": 1, "raman_active": false, "kinetic_energy": "O 94%", "motion": "bends PO₄ groups"}, {"frequency_cm-1": 480, "symmetry": "Au", "relative_intensity": 0, "raman_active": false, "kinetic_energy": "O 95%", "motion": "bends PO₄ groups"}, {"frequency_cm-1": 543, "symmetry": "Au", "relative_intensity": 8, "raman_active": false, "kinetic_energy": "O 73%, P 27%", "motion": "bends PO₄ groups"}, {"frequency_cm-1": 545, "symmetry": "Au", "relative_intensity": 5, "raman_active": false, "kinetic_energy": "O 72%, P 27%", "motion": "bends PO₄ groups"}, {"frequency_cm-1": 549, "symmetry": "Ag", "relative_intensity": null, "raman_active": true, "kinetic_energy": "O 71%, P 27%", "motion": "bends PO₄ groups"}, {"frequency_cm-1": 553, "symmetry": "Au", "relative_intensity": 8, "raman_active": false, "kinetic_energy": "O 74%, P 25%", "motion": "bends PO₄ groups"}, {"frequency_cm-1": 554, "symmetry": "Ag", "relative_intensity": null, "raman_active": true, "kinetic_energy": "O 73%, P 26%", "motion": "bends PO₄ groups"}, {"frequency_cm-1": 558, "symmetry": "Au", "relative_intensity": 10, "raman_active": false, "kinetic_energy": "O 72%, P 27%", "motion": "bends PO₄ groups"}, {"frequency_cm-1": 561, "symmetry": "Ag", "relative_intensity": null, "raman_active": true, "kinetic_energy": "O 76%, P 24%", "motion": "bends PO₄ groups"}, {"frequency_cm-1": 562, "symmetry": "Ag", "relative_intensity": null, "raman_active": true, "kinetic_energy": "O 76%, P 23%", "motion": "bends PO₄ groups"}, {"frequency_cm-1": 565, "symmetry": "Au", "relative_intensity": 3, "raman_active": false, "kinetic_energy": "O 73%, P 25%", "motion": "bends PO₄ groups"}, {"frequency_cm-1": 566, "symmetry": "Au", "relative_intensity": 11, "raman_active": false, "kinetic_energy": "O 73%, P 26%", "motion": "bends PO₄ groups"}, {"frequency_cm-1": 568, "symmetry": "Ag", "relative_intensity": null, "raman_active": true, "kinetic_energy": "O 75%, P 24%", "motion": "bends PO₄ groups"}, {"frequency_cm-1": 572, "symmetry": "Ag", "relative_intensity": null, "raman_active": true, "kinetic_energy": "O 75%, P 24%", "motion": "bends PO₄ groups"}, {"frequency_cm-1": 575, "symmetry": "Au", "relative_intensity": 16, "raman_active": false, "kinetic_energy": "O 77%, P 23%", "motion": "bends PO₄ groups"}, {"frequency_cm-1": 579, "symmetry": "Au", "relative_intensity": 4, "raman_active": false, "kinetic_energy": "O 75%, P 23%", "motion": "bends PO₄ groups"}, {"frequency_cm-1": 580, "symmetry": "Ag", "relative_intensity": null, "raman_active": true, "kinetic_energy": "O 76%, P 23%", "motion": "bends PO₄ groups"}, {"frequency_cm-1": 586, "symmetry": "Au", "relative_intensity": 10, "raman_active": false, "kinetic_energy": "O 76%, P 22%", "motion": "bends PO₄ groups"}, {"frequency_cm-1": 588, "symmetry": "Ag", "relative_intensity": null, "raman_active": true, "kinetic_energy": "O 77%, P 22%", "motion": "bends PO₄ groups"}, {"frequency_cm-1": 590, "symmetry": "Au", "relative_intensity": 13, "raman_active": false, "kinetic_energy": "O 77%, P 22%", "motion": "bends PO₄ groups"}, {"frequency_cm-1": 594, "symmetry": "Ag", "relative_intensity": null, "raman_active": true, "kinetic_energy": "O 74%, P 23%", "motion": "bends PO₄ groups"}, {"frequency_cm-1": 599, "symmetry": "Au", "relative_intensity": 1, "raman_active": false, "kinetic_energy": "O 78%, P 20%", "motion": "bends PO₄ groups"}, {"frequency_cm-1": 600, "symmetry": "Ag", "relative_intensity": null, "raman_active": true, "kinetic_energy": "O 80%, P 19%", "motion": "bends PO₄ groups"}, {"frequency_cm-1": 607, "symmetry": "Ag", "relative_intensity": null, "raman_active": true, "kinetic_energy": "O 80%, P 18%", "motion": "bends PO₄ groups"}, {"frequency_cm-1": 609, "symmetry": "Ag", "relative_intensity": null, "raman_active": true, "kinetic_energy": "O 77%, P 20%", "motion": "bends PO₄ groups"}, {"frequency_cm-1": 610, "symmetry": "Au", "relative_intensity": 4, "raman_active": false, "kinetic_energy": "O 77%, P 22%", "motion": "bends PO₄ groups"}, {"frequency_cm-1": 900, "symmetry": "Ag", "relative_intensity": null, "raman_active": true, "kinetic_energy": "O 75%, P 24%", "motion": "stretches P–O"}, {"frequency_cm-1": 909, "symmetry": "Au", "relative_intensity": 26, "raman_active": false, "kinetic_energy": "O 79%, P 21%", "motion": "stretches P–O"}, {"frequency_cm-1": 946, "symmetry": "Au", "relative_intensity": 17, "raman_active": false, "kinetic_energy": "O 89%", "motion": "stretches P–O"}, {"frequency_cm-1": 947, "symmetry": "Ag", "relative_intensity": null, "raman_active": true, "kinetic_energy": "O 79%, P 21%", "motion": "stretches P–O"}, {"frequency_cm-1": 951, "symmetry": "Ag", "relative_intensity": null, "raman_active": true, "kinetic_energy": "O 88%", "motion": "stretches P–O"}, {"frequency_cm-1": 951, "symmetry": "Au", "relative_intensity": 13, "raman_active": false, "kinetic_energy": "O 93%", "motion": "stretches P–O"}, {"frequency_cm-1": 955, "symmetry": "Au", "relative_intensity": 3, "raman_active": false, "kinetic_energy": "O 95%", "motion": "stretches P–O"}, {"frequency_cm-1": 958, "symmetry": "Ag", "relative_intensity": null, "raman_active": true, "kinetic_energy": "O 94%", "motion": "stretches P–O"}, {"frequency_cm-1": 963, "symmetry": "Ag", "relative_intensity": null, "raman_active": true, "kinetic_energy": "O 86%", "motion": "stretches P–O"}, {"frequency_cm-1": 965, "symmetry": "Au", "relative_intensity": 36, "raman_active": false, "kinetic_energy": "O 81%, P 19%", "motion": "stretches P–O"}, {"frequency_cm-1": 969, "symmetry": "Ag", "relative_intensity": null, "raman_active": true, "kinetic_energy": "O 71%, P 29%", "motion": "stretches P–O"}, {"frequency_cm-1": 979, "symmetry": "Au", "relative_intensity": 100, "raman_active": false, "kinetic_energy": "O 61%, P 39%", "motion": "stretches P–O antisymmetrically"}, {"frequency_cm-1": 992, "symmetry": "Ag", "relative_intensity": null, "raman_active": true, "kinetic_energy": "O 62%, P 37%", "motion": "stretches P–O antisymmetrically"}, {"frequency_cm-1": 992, "symmetry": "Au", "relative_intensity": 43, "raman_active": false, "kinetic_energy": "O 60%, P 39%", "motion": "stretches P–O antisymmetrically"}, {"frequency_cm-1": 1000, "symmetry": "Ag", "relative_intensity": null, "raman_active": true, "kinetic_energy": "O 63%, P 37%", "motion": "stretches P–O antisymmetrically"}, {"frequency_cm-1": 1005, "symmetry": "Au", "relative_intensity": 87, "raman_active": false, "kinetic_energy": "O 60%, P 40%", "motion": "stretches P–O antisymmetrically"}, {"frequency_cm-1": 1019, "symmetry": "Ag", "relative_intensity": null, "raman_active": true, "kinetic_energy": "O 59%, P 41%", "motion": "stretches P–O antisymmetrically"}, {"frequency_cm-1": 1020, "symmetry": "Au", "relative_intensity": 10, "raman_active": false, "kinetic_energy": "O 64%, P 36%", "motion": "stretches P–O antisymmetrically"}, {"frequency_cm-1": 1022, "symmetry": "Ag", "relative_intensity": null, "raman_active": true, "kinetic_energy": "O 59%, P 41%", "motion": "stretches P–O antisymmetrically"}, {"frequency_cm-1": 1038, "symmetry": "Au", "relative_intensity": 61, "raman_active": false, "kinetic_energy": "O 58%, P 42%", "motion": "stretches P–O antisymmetrically"}, {"frequency_cm-1": 1041, "symmetry": "Ag", "relative_intensity": null, "raman_active": true, "kinetic_energy": "O 58%, P 42%", "motion": "stretches P–O antisymmetrically"}, {"frequency_cm-1": 1048, "symmetry": "Au", "relative_intensity": 24, "raman_active": false, "kinetic_energy": "O 59%, P 41%", "motion": "stretches P–O antisymmetrically"}, {"frequency_cm-1": 1053, "symmetry": "Ag", "relative_intensity": null, "raman_active": true, "kinetic_energy": "O 60%, P 40%", "motion": "stretches P–O antisymmetrically"}, {"frequency_cm-1": 1072, "symmetry": "Au", "relative_intensity": 20, "raman_active": false, "kinetic_energy": "O 58%, P 42%", "motion": "stretches P–O antisymmetrically"}, {"frequency_cm-1": 1086, "symmetry": "Au", "relative_intensity": 64, "raman_active": false, "kinetic_energy": "O 59%, P 41%", "motion": "stretches P–O antisymmetrically"}, {"frequency_cm-1": 1092, "symmetry": "Ag", "relative_intensity": null, "raman_active": true, "kinetic_energy": "O 59%, P 41%", "motion": "stretches P–O antisymmetrically"}, {"frequency_cm-1": 1098, "symmetry": "Ag", "relative_intensity": null, "raman_active": true, "kinetic_energy": "O 58%, P 42%", "motion": "stretches P–O antisymmetrically"}, {"frequency_cm-1": 1104, "symmetry": "Au", "relative_intensity": 27, "raman_active": false, "kinetic_energy": "O 61%, P 39%", "motion": "stretches P–O antisymmetrically"}, {"frequency_cm-1": 1108, "symmetry": "Ag", "relative_intensity": null, "raman_active": true, "kinetic_energy": "O 59%, P 41%", "motion": "stretches P–O antisymmetrically"}, {"frequency_cm-1": 1131, "symmetry": "Au", "relative_intensity": 3, "raman_active": false, "kinetic_energy": "O 58%, P 42%", "motion": "stretches P–O antisymmetrically"}, {"frequency_cm-1": 1144, "symmetry": "Au", "relative_intensity": 30, "raman_active": false, "kinetic_energy": "O 60%, P 39%", "motion": "stretches P–O antisymmetrically"}, {"frequency_cm-1": 1180, "symmetry": "Ag", "relative_intensity": null, "raman_active": true, "kinetic_energy": "O 59%, P 40%", "motion": "stretches P–O antisymmetrically"}]}, "structure": {"cell": {"a": 8.863, "b": 9.179, "c": 9.051, "alpha": 69.04, "beta": 89.92, "gamma": 89.34}, "sites": [["Sr", "2i", 0.2405, 0.198, 0.3172], ["Sr", "2i", 0.2637, 0.6141, 0.8951], ["Mn", "2i", 0.1042, 0.7423, 0.483], ["Mn", "2i", 0.216, 0.9006, 0.1138], ["Mn", "2i", 0.2635, 0.383, 0.6225], ["Mn", "2i", 0.424, 0.0083, 0.7459], ["P", "2i", 0.074, 0.5315, 0.2721], ["P", "2i", 0.0802, 0.9529, 0.7318], ["P", "2i", 0.4269, 0.2186, 0.9656], ["P", "2i", 0.4383, 0.7466, 0.5502], ["O", "2i", 0.0655, 0.8087, 0.6823], ["O", "2i", 0.0763, 0.9632, 0.2981], ["O", "2i", 0.0931, 0.3985, 0.4397], ["O", "2i", 0.0949, 0.4389, 0.7641], ["O", "2i", 0.1165, 0.8931, 0.9084], ["O", "2i", 0.1533, 0.4749, 0.1529], ["O", "2i", 0.1502, 0.6795, 0.2805], ["O", "2i", 0.2018, 0.0629, 0.6314], ["O", "2i", 0.3116, 0.6234, 0.5903], ["O", "2i", 0.3278, 0.1064, 0.0988], ["O", "2i", 0.3809, 0.2073, 0.8057], ["O", "2i", 0.3907, 0.8852, 0.402], ["O", "2i", 0.4151, 0.383, 0.9633], ["O", "2i", 0.4077, 0.8426, 0.9938], ["O", "2i", 0.4089, 0.3229, 0.469], ["O", "2i", 0.4532, 0.7999, 0.6936]], "relaxed_in": "r²SCAN+U (U = 1.7 eV on Mn)", "starting_structure": "a calculated one from the Materials Project"}, "ground_state": {"method": "r²SCAN+U", "program": "dft", "energy_above_hull_meV_per_atom": 0, "magnetic_order": "ferrimagnetic"}, "notes_on_the_results": {"notes": ["The second strongest line, at 1005 cm⁻¹, is 87% as strong as the strongest, so a small error could make them change places.", "The Born charges, as means over directions and each element's atoms, are 2.54 for Sr, 2.38 for Mn, 3.44 for P and −1.77 for O. A line's dipole needn't follow from the mean Born charges, since their principal values run from 1.96 to 2.89 for Mn and from −2.84 to −0.94 for O.", "The remaining notes are on the crystal's structure and ground state.", "Its opposed Mn moments are equal, as in an antiferromagnet, and it counts as ferrimagnetic only because no symmetry relates their sites."]}, "run_times": {"this_property": ["r²SCAN+U finite-difference Γ-point phonons with their ground state (52 atoms, 3×3×3 k-mesh, spin-polarised): 1.9 h on 16 vCPUs (Intel Xeon).", "r²SCAN+U single point with Berry-phase polarisation, 157 runs (52 atoms, 3×3×3 k-mesh, spin-polarised): 29 s to 2.4 min each on 16 vCPUs, summing to 3.3 h.", "HSE06 single point (52 atoms, 8 k-points, spin-polarised): 2.0 min on 16 vCPUs (Intel Xeon).", "HSE06 DFPT permittivity and Born charges with their ground state (52 atoms, 8 k-points, further k-points of its own for the field's response, spin-polarised): 36 min on 32 vCPUs (Intel Xeon).", "Together these used 102 vCPU-hours."]}}